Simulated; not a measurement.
{"guest": "Ru", "face": "C54-TiSi₂(111)", "about": "Ru in place of Si, from the face inwards. That bears on whether it gathers at the face of a growing film of TiSi2, or is buried in it. The face was cut from the crystal with a = 4.81, b = 8.27, c = 8.54 Å, with Si outermost.", "method": "Plane-wave PAW DFT in VASP 6.6.1, with its usual datasets at 450 eV. rev-vdW-DF2 made the structures, from the proposals of the learned potential PET-MAD. RPBE, BEEF-vdW and r²SCAN+rVV10 are single points on those, with all lengths scaled to each one's own lattice. The face is an ideal one, in a small cell with no other defect, and energies are electronic unless they say otherwise. The slab is Ti18Si36, 10.6 Å thick with its lowest 15 atoms held, in a cell of 0.68 nm² by 24.4 Å. Its k-mesh is 3×2 shifted for structures and 5×4 shifted for energies, which are extrapolated from a Gaussian smearing of 0.2 eV, and have a dipole correction. The slab's runs have no spin, and each state was tested for a magnet from one start in rev-vdW-DF2. As the clean slab relaxed, an atom moved by 1.07 Å from the ideal cut. Against rev-vdW-DF2's, lengths are +0.7% in RPBE, -0.1% in BEEF-vdW, -0.4% in r²SCAN+rVV10. The guest is counted from solid Ru, and the atom that it replaces from solid Si, which needn't be in equilibrium with this compound.", "search": "One Si atom was replaced in each of 4 of its planes. At each site, PET-MAD relaxed 32 starts up to 1.5 Å off the site, and DFT the lowest one or two that stayed within 2.4 Å of it and left the other atoms on theirs. Any structure in which whole planes of the film had slid was set aside, even if lower, since these values are for the unfaulted film. The guest may be lower between the atoms, on top of the face, or where a neighbour has filled the site, none of which is sought here, and nor is any barrier.", "known_errors": ["Our check against measurements, mostly quoted ones, had only lone atoms in pure metals, with no halogen and only two on a lattice site. It added the interstitials' zero-point energies. For the deepest H's energy against the enthalpy of solution in the bulk, in 14 cases (H), rev-vdW-DF2 was off by a mean 0.11 eV (24% of their mean size), and by 21% in the changes between them, which met our mark. The first figure is 42% in RPBE, 52% in BEEF-vdW and 23% in r²SCAN+rVV10. For the face's state against the deepest, beside the enthalpy of segregation, in 15 cases (C, S, Si and H), rev-vdW-DF2 was off by a mean 0.29 eV (23% of their mean size), and by 56% in the changes between them, which missed our mark. The first figure is 25% in RPBE, 25% in BEEF-vdW and 30% in r²SCAN+rVV10. Those on a lattice site were off by 0.70 eV (50%) and 0.75 eV (79%), against measurements that we had marked beforehand as weak.", "In random samples, the differences between a case's states and tops moved by a mean 0.01 eV (1% of their mean size) and at most 0.10 eV, in 174 cases, with two more k-points each way in rev-vdW-DF2. Lone atoms' formation energies then moved by a mean 0.01 eV (1% of their mean size) and at most 0.14 eV, in 171 cases. The Bader charges' grid wasn't tested.", "Our DFT code, a second code with its own datasets, differed on the energies between states and tops by a mean 0.02 eV (1% of their mean size) and at most 0.14 eV, in 122 cases, and in r²SCAN+rVV10 by a mean 0.02 eV (1% of their mean size) and at most 0.15 eV, in 122 cases. It didn't repeat the formation energies.", "On lattice sites, a larger slab moved those differences in rev-vdW-DF2 by a mean 0.11 eV (13% of their mean size) and at most 0.53 eV, in 18 cases, and the formation energies by a mean 0.09 eV (5% of their mean size) and at most 0.59 eV, in 20 cases.", "Between the atoms, a larger slab moved those differences in rev-vdW-DF2 by a mean 0.08 eV (4% of their mean size) and at most 0.37 eV, in 9 cases, and the formation energies by a mean 0.05 eV (4% of their mean size) and at most 0.20 eV, in 9 cases.", "With three times the starts, on the same potential, 1 of 119 states and 1 of 15 tops were new or over 0.05 eV lower."], "sites": [{"site_under_the_outermost_atoms_Å": 0.0, "the_guest_lies": "in the site", "formation_energy_eV": {"rev-vdW-DF2": 1.06, "RPBE": 0.87, "BEEF-vdW": 0.87, "r²SCAN+rVV10": 1.07, "range": "0.20 eV, 21% of their mean size", "signs": "agree"}, "energy_over_that_at_4.4_Å_eV": {"rev-vdW-DF2": -0.04, "RPBE": -0.08, "BEEF-vdW": -0.17, "r²SCAN+rVV10": 0.02, "range": "0.19 eV, of values near zero", "signs": "too near zero to tell"}, "in_rev-vdW-DF2": {"move_off_the_site_Å": 0.19, "height_over_the_clean_face's_outermost_atoms_Å": -0.18, "nearest_neighbours_Å": {"Si": [2.27, 2.37], "Ti": [2.48, 2.51, 2.84]}, "bader_charge_e": -1.14, "largest_move_of_a_film_atom_Å": 0.22, "it_and_its_neighbours_Å": "Ru 0.00 0.00 -0.18; Si 0.12 0.12 -2.44; Si 0.33 2.33 -0.44; Ti -2.02 1.21 -0.95; Ti 1.67 -1.69 -1.00; Ti -1.48 -1.83 -1.78"}}, {"site_under_the_outermost_atoms_Å": 0.6, "the_guest_lies": "beside or over the vacancy, rather than in it", "formation_energy_eV": {"rev-vdW-DF2": 1.1, "RPBE": 0.9, "BEEF-vdW": 1.06, "r²SCAN+rVV10": 0.98, "range": "0.20 eV, 20% of their mean size", "signs": "agree"}, "energy_over_that_at_4.4_Å_eV": {"rev-vdW-DF2": 0.0, "RPBE": -0.05, "BEEF-vdW": 0.02, "r²SCAN+rVV10": -0.06, "range": "0.08 eV, of values near zero", "signs": "too near zero to tell"}, "in_rev-vdW-DF2": {"move_off_the_site_Å": 1.04, "height_over_the_clean_face's_outermost_atoms_Å": -1.64, "nearest_neighbours_Å": {"Si": [2.28, 2.38, 2.39, 2.54], "Ti": [2.56, 2.56, 2.61, 2.63]}, "bader_charge_e": -1.54, "largest_move_of_a_film_atom_Å": 0.34, "it_and_its_neighbours_Å": "Ru 0.00 0.00 -1.64; Si 1.00 1.18 -3.32; Si 0.07 -2.26 -2.39; Si -1.63 -0.04 -3.40; Si 0.14 -1.98 -0.05; Ti -2.20 -1.04 -0.87; Ti -1.49 2.07 -1.77; Ti 2.38 -1.08 -1.69; Ti 1.63 1.96 -0.98"}}, {"site_under_the_outermost_atoms_Å": 3.1, "the_guest_lies": "in the site", "formation_energy_eV": {"rev-vdW-DF2": 0.71, "RPBE": 0.56, "BEEF-vdW": 0.63, "r²SCAN+rVV10": 0.59, "range": "0.15 eV, 24% of their mean size", "signs": "agree"}, "energy_over_that_at_4.4_Å_eV": {"rev-vdW-DF2": -0.39, "RPBE": -0.38, "BEEF-vdW": -0.41, "r²SCAN+rVV10": -0.46, "range": "0.08 eV, 20% of their mean size", "signs": "agree"}, "in_rev-vdW-DF2": {"move_off_the_site_Å": 0.23, "height_over_the_clean_face's_outermost_atoms_Å": -3.0, "nearest_neighbours_Å": {"Si": [2.52, 2.57, 2.58, 2.66, 2.69, 2.9, 3.02], "Ti": [2.6, 2.61, 2.72, 2.87, 2.91]}, "bader_charge_e": -0.89, "largest_move_of_a_film_atom_Å": 0.25, "it_and_its_neighbours_Å": "Ru 0.00 0.00 -3.00; Si -2.35 -0.79 -3.45; Si -0.80 -0.64 -0.64; Si 1.47 2.09 -3.36; Ti -0.21 -1.91 -4.76; Ti 0.80 1.28 -0.88; Si 2.11 -0.89 -4.35; Si -1.48 1.87 -4.24; Ti 1.49 -1.81 -1.63; Ti 0.66 1.05 -5.59; Si -0.86 -2.70 -2.37; Ti -2.33 1.17 -1.72; Si 2.94 0.22 -2.35"}}, {"site_under_the_outermost_atoms_Å": 4.4, "the_guest_lies": "in the site", "formation_energy_eV": {"rev-vdW-DF2": 1.1, "RPBE": 0.95, "BEEF-vdW": 1.04, "r²SCAN+rVV10": 1.05, "range": "0.15 eV, 14% of their mean size", "signs": "agree"}, "in_rev-vdW-DF2": {"move_off_the_site_Å": 0.51, "height_over_the_clean_face's_outermost_atoms_Å": -3.99, "nearest_neighbours_Å": {"Si": [2.42, 2.45, 2.53, 2.62, 2.63], "Ti": [2.55, 2.6, 2.88, 2.94]}, "bader_charge_e": -0.98, "largest_move_of_a_film_atom_Å": 0.24, "it_and_its_neighbours_Å": "Ru 0.00 0.00 -3.99; Si 0.86 1.54 -2.33; Si 1.65 -1.56 -3.07; Si -0.09 -1.59 -5.95; Ti -2.37 -0.60 -4.73; Ti -0.71 -0.48 -1.54; Si -0.75 -2.45 -3.45; Si -2.05 1.40 -3.12; Ti 2.30 -0.65 -5.60; Ti 1.60 2.37 -4.65"}}], "doubts": ["Some of these results are doubtful; see the notes after them."], "notes_on_the_results": {"doubts": ["The state at 0.6 Å isn't the lowest that was found. A structure with one of the film's atoms moved by over 1.5 Å lies 0.78 eV lower, in rev-vdW-DF2 on the structures' mesh, and such structures weren't sought for themselves."]}, "run_times": ["rev-vdW-DF2 single points on a crystal at several volumes in VASP, 3 runs (2 to 6 atoms): 370 to 784 s each on 16 vCPUs (AMD EPYC).", "RPBE single points on a crystal at several volumes in VASP, 3 runs (2 to 6 atoms): 23 to 281 s each on 16 vCPUs (AMD EPYC).", "BEEF-vdW single points on a crystal at several volumes in VASP, 3 runs (2 to 6 atoms): 384 to 917 s each on 16 vCPUs (AMD EPYC).", "r²SCAN+rVV10 single points on a crystal at several volumes in VASP, 3 runs (2 to 6 atoms): 132 to 1,004 s each on 16 vCPUs (AMD EPYC).", "a search with the learned potential PET-MAD, 5 runs (54 atoms): 52 to 59 s each on 16 vCPUs (AMD EPYC, Intel Xeon).", "rev-vdW-DF2 relaxation of a slab in VASP, with the learned potential PET-MAD choosing the steps, 9 runs (54 atoms): 359 to 857 s each on 16 vCPUs (AMD EPYC, Intel Xeon).", "rev-vdW-DF2 single point on a slab in VASP, with Bader's charges by critic2, 5 runs (54 atoms): 466 to 764 s each on 16 vCPUs (AMD EPYC, Intel Xeon).", "RPBE, BEEF-vdW and r²SCAN+rVV10 single points on a slab in VASP, 5 runs (54 atoms): 1,650 to 3,237 s each on 16 vCPUs (AMD EPYC, Intel Xeon).", "rev-vdW-DF2 test for spin in VASP, 5 runs (54 atoms): 623 to 1,102 s each on 16 vCPUs (AMD EPYC, Intel Xeon)."]}